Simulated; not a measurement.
{"step": "TaBr5* + H* → TaBr4* + HBr*", "covered_by": "H*, 24 in the cell, or 17.2 a nm²", "face": "Al₃Ta(110)", "about": "Part of a network of reactions for the thermal atomic layer deposition of Al3Ta on itself. The slab was cut from the crystal at rev-vdW-DF2's lattice (a = 3.846, c = 8.550 Å), and is 8.1 Å thick, with its lowest 57% of atoms held and Al outermost. In rev-vdW-DF2 it had the lowest surface energy of 23 endings of 9 low-index faces that aren't polar, each in its smallest cell, at chemical potentials midway between those of the film's equilibria with its two neighbouring solids. In rev-vdW-DF2's tests of this slab with Cl, CO and an adatom, a finer k-mesh than the energies' moved an energy of adsorption by up to 0.01 eV (0.7%), a wider cell (where the site was the same) by 0.01 eV (0.6%), and more held layers by 0.04 eV (2.3%), where the percentages are of those energies' mean size.", "method": "Plane-wave PAW DFT in our DFT code. rev-vdW-DF2 made the structures and vibrations, from starts that learned potentials proposed, and r²SCAN+rVV10, optB88-vdW and RPBE are single points on those structures. optB88-vdW is close kin to rev-vdW-DF2, so their agreement shows little. RPBE has no dispersion, so it binds large fragments too weakly, to the slab and to each other. A star marks what is adsorbed. Energies are electronic, with no zero-point energy unless they say so. PET-MAD ran with D3 dispersion. The slab is Al66Ta18, with its lowest 48 atoms held, in a cell of 1.40 nm² by 27.5 Å, with a dipole correction. Its k-mesh is 2×2 shifted for structures and 3×3 for energies, which are extrapolated from a Gaussian smearing of 0.2 eV. Each energy had a search for lower electronic states. rev-vdW-DF2's also tested for a magnet, and the other methods have spin only where it found one. In a bond or a structure the slab's atoms are marked (s) and the layer's (l), and z is from the slab's highest atom under the layer alone. Atoms count as bonded within 1.22 times the sum of their covalent radii plus 0.1 Å, and hollows of different stacking aren't told apart. Wavenumbers are with the slab held still, so by the reduced mass the stretch of a bond to one of its atoms is too low, by up to about half where that atom is much the lighter. The layer is held still too, so the stretch of a heavy atom's bond to one of its light atoms can be several times too low. The layer's copies are spectators, and whatever the equation names is added to them. Every structure has that same count, which stay whole on the slab but are arranged anew, and its energy is taken against the layer alone, as its own search arranged it, which needn't be the lowest way. What is added can squeeze the spectators into the rest of a small cell, which can cost more than on a wide face at this coverage. Only a metal atom that is added, bare or in a complex, may bond to spectators, and not if one of its ligands is their like. Any other bond to one counts as another species, and so as another step. Whether such a layer would form, or last at a process's temperature, isn't tested here. Each reactant and product is at its lowest found, in a cell of its own with the whole layer. But TaBr5* was sought by landing the free molecule, so a lower form may lie behind a barrier. A path may pass through such a form, and the values still count from the given one.", "the_layer_alone_in_rev-vdW-DF2": {"copies_by_their_bonds": {"H to 2 Al": 11, "H to 1 Al and 1 Ta": 6, "H to 1 Al": 3, "H to 2 Al and 1 Ta": 2, "H to 1 Ta": 2}, "copies_under_a_slab_atom": 1, "it_rebuilds_the_face": "It moves atoms of the slab by up to about 1.6 Å."}, "search": "The learned potential PET-MAD began 18 scans and 40 guesses with the bonds half made, tried tops in 48 further arrangements of the spectators, and refined the lowest. DFT tried 1 of its lowest paths, and a lower one may exist. Moves between sites, of the spectators too, are taken to be faster than the step.", "known_errors": ["Against 15 barriers of small molecules on Ru, Rh, Ir and NiAl, derived from measurements (three are those of functionals that match molecular beams, one of them RPBE), the mean absolute error was 0.41 eV (46% of the mean size) in rev-vdW-DF2, 0.50 (55%) in r²SCAN+rVV10, 0.35 (39%) in optB88-vdW and 0.16 (18%) in RPBE. On average rev-vdW-DF2 put the 7 from the gas 0.56 eV (77%) too low, the 5 splittings on the surface 0.29 eV (31%) too low and the 3 recombinations 0.28 eV (22%) too high. In rev-vdW-DF2, 29 differences between them of over 0.2 eV (0.87 on average) were 58% off, and 86% had the right sign. So rev-vdW-DF2 missed our pass mark (0.2 eV and 25%, with differences under 50% off and 85% right in sign). RPBE met it. Trends between faces are barely tested. No measured case had a halogen, a precursor or a large ligand, or was on Mo or a silicide.", "In all 26 whole reactions that were checked against tabulated enthalpies (of metal halides, carbonyls and RuO₄), all four methods put the way from the gaseous precursor to the film too far uphill, by a mean 1.6 to 1.9 eV a molecule (47% to 57% of the mean size). Their spread doesn't show this error, and how it's shared among the steps is unknown.", "That check is of clean faces. Among spectators only two values were checked, water's binding among O on Ru and CO's barrier to burning among O on Rh (with 0.44 of a layer, against the measured 0.5), and the mean absolute error was 0.18 eV (20% of the mean size) in rev-vdW-DF2, 0.33 (37%) in r²SCAN+rVV10, 0.18 (21%) in optB88-vdW and 0.27 (30%) in RPBE. These are too few for a pass.", "A lower arrangement may exist. A fragment that is no step's reactant has seldom had such a start.", "Of 161 random states and tops on covered faces, a search twice as long from another seed found one lower by over 0.1 eV for 29 (18%), by 1.12 eV at most, and only a higher one for 25. It found one for 1 of the 2 that had none.", "In 14 random cases with no spin in the narrower cells, VASP's r²SCAN+rVV10 gave the saddles' heights over their two ends within 0.008 eV of this program's on average (1.0% of their mean size), and 0.04 eV at worst."], "outcome": "On the lowest proposed path DFT couldn't converge this step's saddle, so the barrier is only an estimate, which may be too high or too low. The top is no stationary point: DFT relaxed it with its reacting coordinates held where PET-MAD's path was highest, and with springs on any other bond within the adsorbate that was about to part. Its distances from the slab were held too, as a first relaxation slid away from that point or was otherwise unsound. ", "in_rev-vdW-DF2": {"apart": {"TaBr5*": "Ta to 2 Al; Br to 1 Al; Ta to a spectator's H", "H*": "H to 1 Al"}, "at_the_top": {"bonds_to_the_slab_Å": {"Ta1–Al(s)": [2.82, 2.83], "Br5–Al(s)": [2.85]}, "own_bonds_Å": {"Ta1–Br2": 2.49, "Ta1–Br3": 2.56, "Ta1–Br4": 2.5, "Ta1–Br6": 2.57, "Br5–H7": 1.52}, "bader_charge_e": -0.87, "bader_charges_e": {"Ta1": 1.22, "Br2": -0.5, "Br3": -0.52, "Br4": -0.5, "Br5": -0.19, "Br6": -0.54, "H7": 0.16}, "work_function_eV": {"the_layer_alone": 4.42, "with_it": 4.91}, "wavenumbers_cm-1": "17 21 30 37 39 46 50 64 70 73 86 104 110 118 160 189 213 223 481 561 1882", "to_the_nearest_spectators_Å": ["Br2–H(l) 2.82", "Br6–H(l) 2.83", "Br6–H(l) 2.84"]}}, "notes": ["The clean face's top is no saddle."], "doubts": ["Some of these results are doubtful; see the notes after them."], "notes_on_the_results": {"doubts": ["TaBr5*, with the layer, moves an atom of the slab by about 1.43 Å, so it doesn't simply lie on the face as that was cut.", "On PET-MAD 37 of 112 starts of TaBr5* broke up, so it may split where it reaches the slab, as most of those starts put it in a ready hole in the layer. Its state is only the lowest that stayed whole.", "H*, with the layer, moves an atom of the slab by about 1.66 Å, so it doesn't simply lie on the face as that was cut."]}, "run_times": ["a search for a fragment's layers with the learned potential PET-MAD (117 atoms): 1,854 s on 16 vCPUs (AMD EPYC).", "anneals by molecular dynamics, and relaxations with a learned potential, and not DFT (108 atoms): 93 s on one shared H100.", "relaxations with a learned potential, and not DFT (108 atoms): 1 s on one shared H100.", "rev-vdW-DF2 relaxation of a slab in our DFT code, 5 runs (108 atoms): 49 to 262 s each on 16 vCPUs (AMD EPYC, Intel Xeon).", "rev-vdW-DF2 single point on a slab in our DFT code, with a search for lower electronic states, 4 runs (108 to 115 atoms): 101 to 525 s each on 16 vCPUs (AMD EPYC, Intel Xeon).", "a search for a fragment's poses with the learned potential PET-MAD (90 atoms): 463 s on 16 vCPUs (AMD EPYC).", "a search for a step's saddles with the learned potential PET-MAD, 2 runs (91 to 115 atoms): 2,184 to 2,544 s each on 16 vCPUs (AMD EPYC, Intel Xeon).", "a search for a fragment's poses among spectators with the learned potential PET-MAD (114 atoms): 1,862 s on 16 vCPUs (AMD EPYC).", "rev-vdW-DF2 search for a saddle and its ends in our DFT code, with the learned potential PET-MAD choosing the steps (115 atoms): 5,889 s on 16 vCPUs (Intel Xeon).", "r²SCAN+rVV10 single point on a slab in our DFT code, with a search for lower electronic states, 2 runs (108 to 115 atoms): 237 to 330 s each on 16 vCPUs (Intel Xeon).", "optB88-vdW single point on a slab in our DFT code, with a search for lower electronic states, 2 runs (108 to 115 atoms): 126 to 209 s each on 16 vCPUs (Intel Xeon).", "RPBE single point on a slab in our DFT code, with a search for lower electronic states, 2 runs (108 to 115 atoms): 35 to 73 s each on 16 vCPUs (AMD EPYC, Intel Xeon).", "rev-vdW-DF2 relaxation of a held top in our DFT code, with the learned potential PET-MAD choosing the steps (115 atoms): 269 s on 16 vCPUs (Intel Xeon).", "rev-vdW-DF2 force constants of an adsorbate by finite differences in our DFT code, 2 runs (115 atoms): 451 to 826 s each on 16 vCPUs (Intel Xeon)."]}